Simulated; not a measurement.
{"formula": "Sc5Mg", "space_group": "Cm", "property": "altermagnetism and spin splitting", "method": {"name": "r²SCAN", "program": "dft", "known_error": "Its classing of a given order agreed with a second analysis for all 137 antiferromagnets in our tests, so it is as sure as the calculated order and structure."}, "notes": ["The remaining notes are on the crystal's structure and ground state.", "r²SCAN can give a metal moments that are too large, or that the real one lacks, and can choose the wrong order."], "caution": "The crystal's structure or ground state is in some doubt; see the notes after the results.", "structure": {"cell": {"a": 12.002, "b": 3.274, "c": 7.758, "beta": 104.76}, "sites": [["Sc", "2a", 0, 0, 0], ["Sc", "2a", 0.048, 0, 0.6079], ["Sc", "2a", 0.3314, 0, 0.6648], ["Sc", "2a", 0.3833, 0, 0.2751], ["Sc", "2a", 0.6565, 0, 0.3368], ["Mg", "2a", 0.7223, 0, 0.9469]], "relaxed_in": "r²SCAN", "starting_structure": "a calculated one from the Alexandria database"}, "values": {"is_altermagnet": false, "largest_spin_moment_within_a_sphere_μB": 0.45}, "ground_state": {"method": "r²SCAN", "program": "dft", "energy_above_hull_meV_per_atom": 29, "magnetic_order": "antiferromagnetic", "kind_of_order_is_decided_in_this_method": false}, "notes_on_the_results": {"notes": ["In the calculated order, spins are parallel out to 3.29 Å, and opposed in all of the Sc3–Sc5 pairs at 5.17 Å and in all of the Sc1–Sc3 pairs at 5.28 Å. An element's sites are numbered as they come in the structure. The real crystal's pattern can be another.", "It isn't an altermagnet, since a translation takes one spin's atoms to the other's, which makes the two spins' bands the same at every k-point. None of the orders that were searched is one.", "The remaining notes are on the crystal's structure and ground state.", "The magnetic order is undecided, since the lowest states are too close to rank with confidence."]}}